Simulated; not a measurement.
{"material": "an amorphous solid of 65.0% SiO₂, 5.0% B₂O₃, 17.6% Na₂O, 7.5% CaO, 4.9% MgO by moles", "nominal_atomic_percent": {"B": 3.36, "Ca": 2.52, "Mg": 1.65, "Na": 11.83, "O": 58.8, "Si": 21.84}, "how_its_cells_were_made": "The learned potential PET-MAD-S 1.6 cooled 6 melts of about 101 atoms (starting temperature 3900 to 4500 K) at 110 to 120 K/ps, with its pressure corrected to DFT's, to 45% of their starting temperature, and then to 300 K in a few ps. VASP, in r²SCAN+rVV10 without spin, then relaxed each glass's atoms and volume at 0 K. Springs kept the hot anions from pairing. So fast a quench leaves more disorder than a real glass has, and the composition may really crystallise or unmix.", "cell": "Number 5 of 6. One cell's values scatter about the glass's.", "atoms_in_the_cell": {"B": 3, "Ca": 3, "Mg": 1, "Na": 11, "O": 58, "Si": 22}, "structure": {"method": "A learned potential's quench, last relaxed in r²SCAN+rVV10 by our DFT code.", "cubic_cell_side_angstrom": 10.983, "positions_angstrom": {"B": [[3.12, 2.4, 4.97], [5.16, 9.58, 3.25], [8.01, 5.92, 9.99]], "Ca": [[7.29, 4.46, 1.75], [4.67, 10.22, 5.76], [7.23, 7.39, 3.88]], "Mg": [[7.75, 3.47, 9.32]], "Na": [[2.85, 8.03, 3.21], [8.77, 0.27, 5.27], [10.95, 3.56, 7.22], [7.16, 9.24, 7.5], [10.64, 2.52, 3.49], [3.8, 0.71, 2.48], [10.42, 4.06, 0.02], [9.22, 9.27, 0.34], [4.23, 6.02, 1.36], [4.08, 3.56, 7.9], [6.25, 1.8, 4.67]], "O": [[3.21, 4.85, 3.38], [0.84, 6.03, 10.23], [5.05, 8.38, 6.94], [1.62, 1.08, 0.12], [8.45, 2.59, 4.71], [0.44, 8.71, 3.29], [10.82, 0.64, 7.85], [6.57, 2.73, 10.7], [1.3, 8.69, 10.5], [6.73, 2.74, 7.8], [6.66, 6.43, 6.26], [10.75, 8.99, 7.45], [1.69, 2.24, 4.52], [10.38, 4.39, 4.91], [7.97, 5.13, 3.89], [3.13, 7.74, 8.92], [3.28, 3.65, 5.75], [6.4, 9.18, 0.23], [5.16, 8.47, 4.01], [3.26, 1.1, 5.6], [2.3, 7.02, 1.32], [2.9, 2.77, 1.64], [5.22, 4.01, 1.95], [7.86, 7.25, 10.33], [10.46, 2.27, 1.3], [0.05, 10.64, 1.63], [1.63, 5.77, 5.13], [3.82, 9.73, 10.42], [4.47, 9.45, 1.97], [5.7, 0.72, 9.09], [1.43, 10.5, 6.08], [8.41, 4.93, 10.79], [10.63, 7.52, 0.98], [1.73, 4.6, 8.05], [8.54, 4.68, 6.51], [8.65, 9.02, 5.7], [10.09, 0.39, 10.35], [5.25, 0.58, 0.65], [10.45, 7.02, 5.64], [5.26, 7.02, 10.35], [10.76, 6.24, 3.19], [9.6, 2.71, 9.04], [4.12, 2.47, 3.87], [10.97, 0.35, 4.24], [4.16, 6.19, 5.45], [6.45, 0.33, 6.55], [3.89, 2.29, 10.2], [5.52, 10.8, 3.67], [8.83, 7.22, 7.57], [1.99, 10.13, 8.52], [6.51, 6.75, 1.64], [4.77, 5.93, 7.94], [8.23, 0.51, 8.43], [3.39, 5.33, 10.03], [8.86, 8.25, 2.68], [1.59, 3.59, 10.49], [7.5, 5.46, 8.74], [2.15, 10.64, 3.55]], "Si": [[8.69, 4.15, 4.94], [6.76, 1.15, 7.88], [7.88, 5.95, 7.23], [0.08, 5.85, 4.72], [1.85, 4.93, 9.57], [0.57, 10.31, 3.12], [5.09, 6.84, 6.61], [10.32, 7.68, 2.57], [4.15, 6.56, 9.3], [3.92, 3.54, 2.68], [1.71, 0.62, 4.9], [2.52, 2.43, 0.1], [0.73, 10.29, 7.5], [4.99, 9.96, 0.52], [3.07, 5.07, 4.99], [1.12, 7.26, 0.32], [6.53, 7.54, 0.26], [9.69, 8.15, 6.51], [9.67, 1.12, 8.93], [5.43, 1.67, 10.41], [2.57, 9.1, 9.61], [0.04, 0.97, 0.62]]}}, "density": {"method": "The volume that VASP's r²SCAN+rVV10 gave after the learned potential's quench.", "known_error": "It was 4% from the measured density (root mean square) in 45 oxide glasses and dense films.", "g_per_cm3": 2.48}, "thermal_conductivity": {"method": "Calculated by the harmonic theory of Allen and Feldman, in r²SCAN+rVV10 without spin, by our plane-wave PAW DFT code. That relaxed the cell's atoms again at its volume, to 0.003 eV/Å, and found its force constants by perturbation theory, at 500 eV and Γ. They were interpolated to 4×4×4 wavevectors, with the long-ranged forces of the Born charges. A mode's diffusivity sums its couplings to the others by the heat flux, and we gave that sum's delta function a Gaussian's standard deviation of 1.3 meV, which is four spacings of the lower half of the modes. The modes have Bose–Einstein statistics, and the structure is frozen at every temperature. Anharmonicity, the long free paths of sound waves, any electrons' heat and a film's interfaces are left out.", "known_error": "It usually reads low, and it failed its check on films. For about 55 bulk oxide glasses at room temperature, it gave a median 0.8 of the measured value, and 0.65 to 1.1 for eight in ten. About a quarter of those were measured as diffusivities, which we multiplied by our own heat capacities. For 19 oxide and nitride films the median was 0.8 too, but that range was 0.5 to 1.6, and it predicted the changes between one laboratory's films no better than assuming none. In–Zn and In–Ga–Zn oxides read 0.45 to 0.75, and no oxide of Hf or Zr could be checked. Other temperatures are nearly unchecked, and the cold values can be much lower still, as Si₃N₄'s was at 100 K.", "at_300_k_w_per_m_k": 0.806, "along_x_y_and_z_at_300_k_w_per_m_k": [0.762, 0.85, 0.805], "by_temperature_w_per_m_k": {"100 K": 0.44, "150 K": 0.589, "200 K": 0.687, "250 K": 0.755, "300 K": 0.806, "400 K": 0.875, "500 K": 0.918, "600 K": 0.946}}, "dielectric_response": {"method": "Perturbation theory in r²SCAN+rVV10 by our DFT code, on a shifted 2×2×2 mesh, with the ions' part from the harmonic modes at Γ. One soft mode can dominate that part in a cell.", "known_error": "These weren't themselves checked against measurements. In 356 oxide cells both constants were a median 2% above those of a method in VASP, whose static constant erred by about 25% against measured oxides. That one was 1.6 to 1.8 times too high for five of nine films with much La or Zr, and only 0.4 to 0.6 of the four highest measured constants, those of Nb₂O₅, SrTa₂O₆, LaLuO₃ and a bismuth borate.", "electronic_dielectric_constant": 2.32, "static_dielectric_constant": 6.67, "mean_born_charges_e": {"B": 2.01, "Ca": 2.31, "Mg": 1.89, "Na": 1.08, "O": -1.63, "Si": 3.08}}, "run_times": ["r²SCAN+rVV10 relaxation, perturbation theory with a field and Allen–Feldman sums in our DFT code (98 atoms): 450 s on 16 vCPUs (AMD EPYC)."]}